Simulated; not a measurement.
{"formula": "C17H17I2N2P", "space_group": "P-1", "property": "electric field gradients and quadrupole couplings", "method": {"name": "r²SCAN+rVV10", "program": "dft", "known_error": "In our tests on 74 crystals, 83 quadrupole couplings of various elements lay typically 10% from the measured ones, and within 25% four times in five, though small ones can be far off."}, "notes": ["The gradients are for atoms at rest. Vzz is the tensor's principal value of largest size. A coupling is the size of eQVzz/h, for the isotope's tabulated quadrupole moment Q (Stone, IAEA, INDC(NDS)-0833, 2021). A site's number counts its element's sites in the structure's order.", "Spin–orbit coupling is left out, which can move the gradients at and beside I. In our tests it moved some heavy elements' by next to nothing, and Bi's in Bi₂Se₃ by over half.", "Our tests had no ²H, and no ¹⁴N in a molecule. Where water or a CH₃, NH₃ or NH₄ group turns, a measured coupling is an average, and can be far smaller.", "The remaining notes are on the crystal's structure and ground state.", "In a crystal of molecules, the gap in r²SCAN+rVV10 was typically 35 to 45% narrower than by G₀W₀ in our tests.", "With spin–orbit coupling a gap in r²SCAN+rVV10 is usually too narrow, so it needn't be nearer the real one than the gap without."], "caution": "Some of these results are doubtful; see the notes after them.", "values": {"sites": {"C1": {"Vzz_1e21_V_per_m2": 3.06, "asymmetry": 0.11}, "C2": {"Vzz_1e21_V_per_m2": 3.26, "asymmetry": 0.16}, "C3": {"Vzz_1e21_V_per_m2": 2.1, "asymmetry": 0.74}, "C4": {"Vzz_1e21_V_per_m2": 2.88, "asymmetry": 0.19}, "C5": {"Vzz_1e21_V_per_m2": 3.28, "asymmetry": 0.11}, "C6": {"Vzz_1e21_V_per_m2": 3.21, "asymmetry": 0.06}, "C7": {"Vzz_1e21_V_per_m2": 3.0, "asymmetry": 0.1}, "C8": {"Vzz_1e21_V_per_m2": 2.99, "asymmetry": 0.12}, "C9": {"Vzz_1e21_V_per_m2": 1.92, "asymmetry": 0.95}, "C10": {"Vzz_1e21_V_per_m2": -2.53, "asymmetry": 0.51}, "C11": {"Vzz_1e21_V_per_m2": 4.08, "asymmetry": 0.05}, "C12": {"Vzz_1e21_V_per_m2": -1.46, "asymmetry": 0.72}, "C13": {"Vzz_1e21_V_per_m2": 3.98, "asymmetry": 0.17}, "C14": {"Vzz_1e21_V_per_m2": 2.04, "asymmetry": 0.85}, "C15": {"Vzz_1e21_V_per_m2": 3.25, "asymmetry": 0.11}, "C16": {"Vzz_1e21_V_per_m2": 2.99, "asymmetry": 0.14}, "C17": {"Vzz_1e21_V_per_m2": 3.3, "asymmetry": 0.12}, "H1": {"Vzz_1e21_V_per_m2": 2.89, "asymmetry": 0.06, "isotope": "2H", "quadrupole_coupling_size_MHz": 0.2, "highest_NQR_line_MHz": 0.153}, "H2": {"Vzz_1e21_V_per_m2": 2.71, "asymmetry": 0.06, "isotope": "2H", "quadrupole_coupling_size_MHz": 0.187, "highest_NQR_line_MHz": 0.143}, "H3": {"Vzz_1e21_V_per_m2": 2.85, "asymmetry": 0.06, "isotope": "2H", "quadrupole_coupling_size_MHz": 0.197, "highest_NQR_line_MHz": 0.151}, "H4": {"Vzz_1e21_V_per_m2": 2.86, "asymmetry": 0.05, "isotope": "2H", "quadrupole_coupling_size_MHz": 0.198, "highest_NQR_line_MHz": 0.151}, "H5": {"Vzz_1e21_V_per_m2": 2.81, "asymmetry": 0.09, "isotope": "2H", "quadrupole_coupling_size_MHz": 0.194, "highest_NQR_line_MHz": 0.15}, "H6": {"Vzz_1e21_V_per_m2": 2.7, "asymmetry": 0.08, "isotope": "2H", "quadrupole_coupling_size_MHz": 0.187, "highest_NQR_line_MHz": 0.144}, "H7": {"Vzz_1e21_V_per_m2": 2.86, "asymmetry": 0.06, "isotope": "2H", "quadrupole_coupling_size_MHz": 0.198, "highest_NQR_line_MHz": 0.151}, "H8": {"Vzz_1e21_V_per_m2": 2.75, "asymmetry": 0.11, "isotope": "2H", "quadrupole_coupling_size_MHz": 0.19, "highest_NQR_line_MHz": 0.147}, "H9": {"Vzz_1e21_V_per_m2": 2.88, "asymmetry": 0.06, "isotope": "2H", "quadrupole_coupling_size_MHz": 0.199, "highest_NQR_line_MHz": 0.152}, "H10": {"Vzz_1e21_V_per_m2": 2.84, "asymmetry": 0.06, "isotope": "2H", "quadrupole_coupling_size_MHz": 0.196, "highest_NQR_line_MHz": 0.15}, "H11": {"Vzz_1e21_V_per_m2": 2.66, "asymmetry": 0.1, "isotope": "2H", "quadrupole_coupling_size_MHz": 0.184, "highest_NQR_line_MHz": 0.142}, "H12": {"Vzz_1e21_V_per_m2": 2.86, "asymmetry": 0.06, "isotope": "2H", "quadrupole_coupling_size_MHz": 0.197, "highest_NQR_line_MHz": 0.151}, "H13": {"Vzz_1e21_V_per_m2": 2.77, "asymmetry": 0.1, "isotope": "2H", "quadrupole_coupling_size_MHz": 0.191, "highest_NQR_line_MHz": 0.149}, "H14": {"Vzz_1e21_V_per_m2": 2.68, "asymmetry": 0.07, "isotope": "2H", "quadrupole_coupling_size_MHz": 0.185, "highest_NQR_line_MHz": 0.142}, "H15": {"Vzz_1e21_V_per_m2": 2.78, "asymmetry": 0.08, "isotope": "2H", "quadrupole_coupling_size_MHz": 0.192, "highest_NQR_line_MHz": 0.148}, "H16": {"Vzz_1e21_V_per_m2": 2.89, "asymmetry": 0.06, "isotope": "2H", "quadrupole_coupling_size_MHz": 0.2, "highest_NQR_line_MHz": 0.152}, "H17": {"Vzz_1e21_V_per_m2": 2.74, "asymmetry": 0.08, "isotope": "2H", "quadrupole_coupling_size_MHz": 0.189, "highest_NQR_line_MHz": 0.146}, "P": {"Vzz_1e21_V_per_m2": -13.6, "asymmetry": 0.42}, "N1": {"Vzz_1e21_V_per_m2": -5.42, "asymmetry": 0.22, "isotope": "14N", "quadrupole_coupling_size_MHz": 2.68, "highest_NQR_line_MHz": 2.16}, "N2": {"Vzz_1e21_V_per_m2": -4.66, "asymmetry": 0.1, "isotope": "14N", "quadrupole_coupling_size_MHz": 2.31, "highest_NQR_line_MHz": 1.79}, "I1": {"Vzz_1e21_V_per_m2": 14.4, "asymmetry": 0.05, "Vzz_axis": "at 27° to the line to its nearest atom, an H", "isotope": "127I", "quadrupole_coupling_size_MHz": 239, "highest_NQR_line_MHz": 71.6}, "I2": {"Vzz_1e21_V_per_m2": 131, "asymmetry": 0.02, "Vzz_axis": "towards a neighbouring C", "isotope": "127I", "quadrupole_coupling_size_MHz": 2178, "highest_NQR_line_MHz": 653}}}, "structure": {"cell": {"a": 7.419, "b": 8.444, "c": 14.533, "alpha": 81.97, "beta": 86.82, "gamma": 81.46}, "sites": [["C", "2i", 0.0018, 0.0174, 0.348], ["C", "2i", 0.014, 0.3387, 0.2758], ["C", "2i", 0.1533, 0.7112, 0.6941], ["C", "2i", 0.1581, 0.8732, 0.6579], ["C", "2i", 0.1673, 0.0685, 0.3174], ["C", "2i", 0.1734, 0.2293, 0.282], ["C", "2i", 0.2123, 0.4111, 0.5807], ["C", "2i", 0.2264, 0.3035, 0.5156], ["C", "2i", 0.269, 0.2967, 0.9502], ["C", "2i", 0.2732, 0.4448, 0.9762], ["C", "2i", 0.307, 0.1794, 0.7998], ["C", "2i", 0.3161, 0.4672, 0.8222], ["C", "2i", 0.3159, 0.718, 0.8959], ["C", "2i", 0.3675, 0.4331, 0.6252], ["C", "2i", 0.3949, 0.2171, 0.4945], ["C", "2i", 0.4501, 0.7595, 0.4626], ["C", "2i", 0.4631, 0.6508, 0.3983], ["H", "2i", -0.0034, 0.8913, 0.3736], ["H", "2i", 0.0213, 0.4631, 0.2461], ["H", "2i", 0.0802, 0.4764, 0.5976], ["H", "2i", 0.1062, 0.2862, 0.4811], ["H", "2i", 0.23, 0.2173, 0.7373], ["H", "2i", 0.1897, 0.7916, 0.8716], ["H", "2i", 0.2877, 0.9146, 0.6364], ["H", "2i", 0.255, 0.4875, 0.0433], ["H", "2i", 0.2904, -0.0188, 0.3193], ["H", "2i", 0.3018, 0.2711, 0.2589], ["H", "2i", 0.337, 0.7375, 0.9668], ["H", "2i", 0.3179, 0.8241, 0.4803], ["H", "2i", 0.2466, 0.0825, 0.8417], ["H", "2i", 0.4506, 0.14, 0.7829], ["H", "2i", 0.342, 0.6319, 0.3651], ["H", "2i", 0.4045, 0.1335, 0.4436], ["H", "2i", 0.4306, 0.7504, 0.8506], ["P", "2i", 0.3696, 0.5764, 0.7082], ["N", "2i", 0.2942, 0.3127, 0.8544], ["N", "2i", 0.3032, 0.5474, 0.897], ["I", "2i", 0.2038, 0.7254, 0.1687], ["I", "2i", 0.233, 0.0833, 0.0373]], "relaxed_in": "r²SCAN+rVV10", "starting_structure": "a measured one from the Crystallography Open Database"}, "ground_state": {"method": "r²SCAN+rVV10", "program": "dft", "energy_above_hull_meV_per_atom": 229, "magnetic_order": "none"}, "notes_on_the_results": {"notes": ["By Löwdin's projections, I1's p orbital along the axis of Vzz holds 1.82 electrons, and the two across it 1.93 each on average; I2's p orbital along the axis of Vzz holds 1.01 electrons, and the two across it 1.93 each on average. These counts move charge from anions to cations, so they compare only between sites with like neighbours, and to about 0.03 electron. In our tests such counts followed large changes of a gradient, but not always those of about 10%.", "Where the asymmetry is near 1, Vzz's sign and axis say little.", "The remaining notes are on the crystal's structure and ground state.", "The ground state's band edges weren't searched for again with spin–orbit coupling, so its gap with that may be too wide."]}, "run_times": {"this_property": ["r²SCAN+rVV10 single point with electric field gradients (78 atoms, 60 k-points): 68 s on 16 vCPUs (Intel Xeon).", "r²SCAN+rVV10 single point (78 atoms, 60 k-points): 71 s on 16 vCPUs (Intel Xeon).", "Together these used 37 vCPU-minutes."]}}